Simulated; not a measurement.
{"material": "amorphous Si₆₈Ca₃₂ oxynitride with 58% N", "nominal_atomic_percent": {"Ca": 13.9, "N": 32.81, "O": 23.76, "Si": 29.54}, "how_its_cells_were_made": "The learned potential PET-MAD-S 1.6 cooled 6 melts of about 99 atoms (starting temperature 3900 to 4400 K) at 85 to 96 K/ps, with its pressure corrected to DFT's, to 45% of their starting temperature, and then to 300 K in a few ps. VASP, in r²SCAN+rVV10 without spin, then relaxed each glass's atoms and volume at 0 K. Springs kept the hot anions from pairing. So fast a quench leaves more disorder than a real glass has, and the composition may really crystallise or unmix.", "cell": "Number 6 of 6. One cell's values scatter about the glass's.", "atoms_in_the_cell": {"Ca": 13, "N": 32, "O": 23, "Si": 29}, "structure": {"method": "A learned potential's quench, last relaxed in r²SCAN+rVV10 by our DFT code.", "cubic_cell_side_angstrom": 10.633, "positions_angstrom": {"Ca": [[8.33, 6.83, 2.05], [1.9, 7.7, 9.72], [10.46, 5.09, 9.57], [6.37, 9.07, 4.54], [6.41, 0.81, 8.82], [4.22, 3.54, 1.08], [8.88, 10.59, 2.11], [10.19, 0.8, 9.34], [0.36, 7.25, 6.87], [3.96, 0.88, 4.3], [2.71, 1.08, 7.86], [0.48, 0.31, 5.39], [7.51, 5.52, 5.83]], "N": [[4.37, 4.49, 8.12], [10.45, 3.06, 2.93], [8.14, 3.4, 1.45], [6.16, 6.18, 9.77], [5.41, 6.7, 5.16], [6.77, 5.49, 2.97], [1.73, 5.17, 2.75], [4.2, 4.87, 3.18], [2.6, 7.66, 5.82], [7.84, 3.37, 4.31], [9.67, 3.9, 7.72], [10.54, 2.83, 0.1], [5.96, 3.41, 10.29], [5.26, 10.08, 2.64], [5.4, 8.13, 0.54], [7.04, 0.93, 0.7], [2.0, 1.02, 10.11], [2.84, 9.44, 1.17], [9.08, 0.93, 4.46], [2.57, 2.79, 4.18], [6.79, 3.98, 7.68], [3.5, 5.87, 0.56], [8.08, 1.52, 7.14], [8.25, 8.07, 0.15], [10.04, 5.36, 1.24], [10.16, 6.81, 3.62], [5.14, 3.34, 5.37], [6.35, 0.81, 5.01], [5.88, 2.45, 2.79], [0.02, 9.49, 0.28], [6.52, 8.82, 8.66], [4.16, 7.36, 2.8]], "O": [[2.65, 10.49, 5.71], [4.82, 1.84, 7.61], [10.36, 8.87, 5.45], [8.21, 2.37, 9.47], [10.56, 3.01, 5.42], [1.79, 5.79, 8.44], [1.86, 3.45, 7.33], [7.74, 9.69, 6.29], [10.42, 7.31, 9.21], [4.44, 9.28, 7.03], [8.45, 8.81, 3.44], [4.04, 7.56, 9.04], [0.39, 9.47, 2.97], [2.14, 2.74, 1.62], [4.32, 1.17, 0.9], [1.25, 7.4, 1.56], [4.23, 10.21, 9.47], [0.47, 1.41, 7.39], [1.88, 9.23, 7.88], [2.41, 3.64, 9.84], [8.32, 7.25, 7.07], [3.17, 5.11, 5.62], [9.09, 9.42, 8.6]], "Si": [[7.95, 8.72, 7.59], [7.15, 3.85, 2.74], [5.74, 0.89, 1.78], [3.18, 5.96, 2.23], [0.4, 6.14, 2.36], [4.66, 6.75, 10.42], [1.54, 2.52, 0.09], [9.44, 2.58, 4.28], [0.28, 3.0, 7.01], [3.79, 6.6, 5.61], [6.34, 2.38, 4.49], [4.45, 8.79, 1.84], [9.63, 8.51, 9.96], [6.78, 7.83, 10.14], [5.9, 4.6, 9.11], [8.25, 2.99, 7.89], [1.53, 3.43, 3.02], [9.98, 8.42, 3.97], [9.84, 3.67, 1.4], [3.26, 0.16, 0.12], [4.8, 8.93, 8.57], [5.21, 3.31, 7.11], [7.3, 2.57, 0.21], [2.83, 9.12, 6.57], [1.1, 9.05, 1.51], [2.66, 4.45, 8.41], [3.71, 3.96, 4.56], [5.32, 6.13, 3.52], [7.9, 0.66, 5.74]]}}, "density": {"method": "The volume that VASP's r²SCAN+rVV10 gave after the learned potential's quench.", "known_error": "It was 4% from the measured density (root mean square) in 45 oxide glasses and dense films.", "g_per_cm3": 2.97}, "thermal_conductivity": {"method": "Calculated by the harmonic theory of Allen and Feldman, in r²SCAN+rVV10 without spin, by our plane-wave PAW DFT code. That relaxed the cell's atoms again at its volume, to 0.003 eV/Å, and found its force constants by perturbation theory, at 500 eV and Γ. They were interpolated to 4×4×4 wavevectors, with the long-ranged forces of the Born charges. A mode's diffusivity sums its couplings to the others by the heat flux, and we gave that sum's delta function a Gaussian's standard deviation of 1.5 meV, which is four spacings of the lower half of the modes. The modes have Bose–Einstein statistics, and the structure is frozen at every temperature. Anharmonicity, the long free paths of sound waves, any electrons' heat and a film's interfaces are left out.", "known_error": "It usually reads low, and it failed its check on films. For about 55 bulk oxide glasses at room temperature, it gave a median 0.8 of the measured value, and 0.65 to 1.1 for eight in ten. About a quarter of those were measured as diffusivities, which we multiplied by our own heat capacities. For 19 oxide and nitride films the median was 0.8 too, but that range was 0.5 to 1.6, and it predicted the changes between one laboratory's films no better than assuming none. In–Zn and In–Ga–Zn oxides read 0.45 to 0.75, and no oxide of Hf or Zr could be checked. Other temperatures are nearly unchecked, and the cold values can be much lower still, as Si₃N₄'s was at 100 K.", "at_300_k_w_per_m_k": 1.01, "along_x_y_and_z_at_300_k_w_per_m_k": [1.11, 0.944, 0.976], "by_temperature_w_per_m_k": {"100 K": 0.449, "150 K": 0.662, "200 K": 0.815, "250 K": 0.927, "300 K": 1.01, "400 K": 1.12, "500 K": 1.19, "600 K": 1.23}}, "dielectric_response": {"method": "Perturbation theory in r²SCAN+rVV10 by our DFT code, on a shifted 2×2×2 mesh, with the ions' part from the harmonic modes at Γ. One soft mode can dominate that part in a cell.", "known_error": "These weren't themselves checked against measurements. In 356 oxide cells both constants were a median 2% above those of a method in VASP, whose static constant erred by about 25% against measured oxides. That one was 1.6 to 1.8 times too high for five of nine films with much La or Zr, and only 0.4 to 0.6 of the four highest measured constants, those of Nb₂O₅, SrTa₂O₆, LaLuO₃ and a bismuth borate.", "electronic_dielectric_constant": 3.51, "static_dielectric_constant": 10.1, "mean_born_charges_e": {"Ca": 2.42, "N": -2.35, "O": -2.02, "Si": 3.11}}, "run_times": ["r²SCAN+rVV10 relaxation, perturbation theory with a field and Allen–Feldman sums in our DFT code (97 atoms): 375 s on 16 vCPUs (AMD EPYC)."]}